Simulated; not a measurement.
{"formula": "KMo2O2Cl6", "space_group": "C2/m", "property": "plasma frequency and Fermi velocity", "method": {"name": "r²SCAN+U+rVV10 (U = 2.7 eV on Mo)", "program": "The DFT code and BoltzTraP2 26.3.1", "known_error": "In our tests on 28 metals, its plasma frequencies missed the measured ones by 13% in the median and were mostly too high, most of all in the magnets Fe and FeSn, at 1.7 and 2.6 times the measured."}, "notes": ["BoltzTraP2 interpolated the bands from 388 irreducible k-points. The sums over the Fermi surface are at 300 K, without spin–orbit coupling. The plasma frequency is Drude's, unscreened. All electrons are taken to have one mean free path λ, which isn't calculated. Correlations that make electrons heavier are left out.", "These figures depend on the U, and this method can leave a real Mott insulator metallic.", "These are the figures of the magnetic order that is given, and can change much with that order.", "The remaining notes are on the crystal's structure and ground state.", "r²SCAN+U+rVV10 can choose the wrong magnetic order, or give one to a crystal that really has none."], "caution": "Some of these results are doubtful; see the notes after them.", "values": {"plasma_frequency_eV": 1.89, "rms_fermi_velocity_1e5_m_per_s": 3.79, "resistivity_times_mean_free_path_1e-16_ohm_m2": 63.3, "lowest_plasma_frequency_eV": 0.0, "highest_plasma_frequency_eV": 3.26, "resistivity_times_mean_free_path_along_best_axis_1e-16_ohm_m2": 21.9, "resistivity_times_mean_free_path_along_worst_axis_1e-16_ohm_m2": null}, "structure": {"cell": {"a": 12.244, "b": 3.767, "c": 10.892, "beta": 107.68}, "sites": [["K", "2a", 0, 0, 0], ["Mo", "4i", 0.4966, 0, 0.3293], ["O", "4i", 0.0037, 0, 0.6666], ["Cl", "4i", 0.357, 0, 0.4546], ["Cl", "4i", 0.3515, 0, 0.1272], ["Cl", "4i", 0.3592, 0, 0.7741]], "relaxed_in": "r²SCAN+U+rVV10 (U = 2.7 eV on Mo)", "starting_structure": "a calculated one from the Open Quantum Materials Database"}, "ground_state": {"method": "r²SCAN+U+rVV10", "program": "dft", "energy_above_hull_meV_per_atom": 23, "magnetic_order": "antiferromagnetic", "kind_of_order_is_decided_in_this_method": false}, "notes_on_the_results": {"notes": ["The plasma frequency is 3.26 eV along b, 0.31 along a and 0.00 normal to the ab plane, with a root mean square of 1.89. On their own k-mesh, these sums have 0.21 states per eV and atom at the Fermi level.", "The resistivity times λ is 21.9 × 10⁻¹⁶ Ω m² along b, 554 along a and over 100000 normal to the ab plane, with a harmonic mean of 63.3. A product of over 999 isn't given as a value, since it is only rough, and the k-mesh's noise can make it far too low.", "A plasma frequency under 0.2 eV may be mostly the k-mesh's noise.", "Its free electrons move almost only along one direction. Such a metal often opens a gap by a Peierls distortion, which needs a larger cell or less symmetry than the relaxation allows.", "The remaining notes are on the crystal's structure and ground state.", "The magnetic order is undecided, since the lowest states are too close to rank with confidence.", "The ground state's Fermi level lies about 0.6 eV above a gap of about 0.4 eV, with 2 electrons between them for every 22 atoms.", "A U works against bonds between atoms of Mo or W, and favours moments in their place. In this crystal, atoms of Mo or W have moments, and their polyhedra share edges or faces. Not all such neighbours really bond. But if these do, their moments, their couplings and the gap may be false, and a form with shorter bonds may be more stable. An oxide may also seem much more stable than it is: of 36 with such moments, the U lowered the energy above the hull in 28, and by over 100 meV per atom in 11.", "The crystal comes out as a metal with its U, which suits insulators: a U favours moments, and an order of charges or orbitals that would open a gap can be missed."]}, "run_times": {"this_property": ["r²SCAN+U+rVV10 single point with band energies, 5 runs (22 atoms, 256 k-points, spin-polarised): from 35 s (bands at 121 k-points) to 3.8 min (bands at 388 k-points) on 16 vCPUs, summing to 11 min.", "BoltzTraP2, band interpolation and Boltzmann transport, 3 runs (22 atoms, 8 bands): from 4 s (60 irreducible k-points) to 4 s (388 irreducible k-points) on 4 vCPUs (AMD EPYC), summing to 12 s.", "Together these used 2.9 vCPU-hours."]}}